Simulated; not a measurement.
{"formula": "Tb4PdGa12", "space_group": "Im-3m", "property": "electric field gradients and quadrupole couplings", "method": {"name": "r²SCAN", "program": "our DFT code", "known_error": "In our tests on 74 crystals, 83 quadrupole couplings of various elements lay typically 10% from the measured ones, and within 25% four times in five, though small ones can be far off."}, "notes": ["In our tests on five metals of lanthanides with 4f in the core, each relaxed in both codes, our DFT code's and VASP's gradients at atoms other than the lanthanide and Pt differed by up to a quarter, and small ones and their asymmetries by more.", "The remaining notes are on the crystal's structure and ground state.", "Tb is calculated as trivalent, with its 4f electrons held in the core, so their moment and levels are left out. Its PAW file is pslibrary's, regenerated with an added f projector that was set by agreement with VASP."], "caution": "Some of these results are doubtful; see the notes after them.", "values": {"sites": null}, "structure": {"cell": {"a": 8.578}, "sites": [["Tb", "8c", 0.25, 0.25, 0.25], ["Pd", "2a", 0, 0, 0], ["Ga", "12d", 0.25, 0, 0.5], ["Ga", "12e", 0.2975, 0, 0]], "relaxed_in": "r²SCAN", "starting_structure": "a calculated one from the Materials Project"}, "ground_state": {"method": "r²SCAN", "program": "our DFT code", "energy_above_hull_meV_per_atom": 0, "magnetic_order_without_4f_moments": "none"}, "notes_on_the_results": {"notes": ["The gradients are for atoms at rest. Vzz is the tensor's principal value of largest size, in 10²¹ V/m², and η its asymmetry. C_Q is the size of eQVzz/h, for ⁶⁹Ga, which has spin 3/2 and Q = +171 mb (Stone, IAEA, INDC(NDS)-0833, 2021). A site's number counts its element's sites in the structure's order. None is given as a value, since a gradient at Ga didn't settle.", "At Ga1, Vzz = +6.08 along ⟨100⟩ and η = 0, so ⁶⁹Ga has C_Q = 25.1 MHz and its NQR line at 12.6 MHz.", "The gradient at Ga2 didn't settle, since its Vzz of about +0.37 changes by 0.26 on a coarser mesh of k-points.", "By Löwdin's projections, Ga1's p orbital along the axis of Vzz holds 0.59 electrons, and the two across it 0.74 each on average. These counts move charge from anions to cations, so they compare only between sites with like neighbours, and to about 0.03 electron. In our tests an imbalance of under 0.2 electron followed the gradient poorly.", "Vzz at other sites: Tb +7.91, Pd 0 by symmetry. Vzz at Tb is unsure, since the 4f electrons are frozen as a round shell, which leaves out their own gradient.", "At another element's site that isn't called unsure, a coarser mesh of k-points may change the gradient by up to a quarter, or by 0.04 × 10²¹ V/m² where it is small."]}, "run_times": {"this_property": ["Our DFT code, r²SCAN single point with electric field gradients (17 atoms, 9×9×9 k-mesh): 13 s on 16 vCPUs (AMD EPYC).", "Our DFT code, r²SCAN single point with electric field gradients (17 atoms, 7×7×7 k-mesh): 28 s on 4 vCPUs (Intel Xeon).", "Our DFT code, r²SCAN single point (17 atoms, 7×7×7 k-mesh): 29 s on 4 vCPUs (AMD EPYC).", "Together these used 7.3 vCPU-minutes."]}}